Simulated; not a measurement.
{"material": "In₀.₁₂₅Al₀.₈₁₂₅Ga₀.₀₆₂₅N/GaN on GaN(0001)", "family": "junctions of wurtzite nitrides and oxides", "design": {"substrate": "GaN", "face": "0001", "first": "In0.125Al0.8125Ga0.0625N", "second": "GaN"}, "junction": "In₀.₁₂₅Al₀.₈₁₂₅Ga₀.₀₆₂₅N/GaN on GaN(0001)", "substrate": "GaN", "face": "0001", "method": "VASP. Each layer is strained to the substrate's lattice and relaxed in r²SCAN+rVV10. Its band edges are HSE06's, plus the shift that spin–orbit coupling gives the valence edge in r²SCAN. A superlattice of the two, relaxed in r²SCAN, lines them up. An alloy's conduction edge is the centre of its lowest unfolded valley.", "check_against_measurements": {"summary": "Against ten measured wurtzite junctions, all with GaN or ZnO as one side, changes in the barrier for holes were worse than predicting none. That comes from ScAlN on GaN, which missed a second-hand value (Jin et al., 2020, as quoted by Lonergan et al., 2026) by 0.79 eV. Our DFT code gives the same barrier within 0.01, and the cause is unchecked. Scandium was left out of these rules after that was seen. The other nine missed by 0.07 on average, where their measured barriers average only 0.11 and none is over 0.25, so they miss the bar too. Of four barriers for electrons, two came out at about half the measured value, and one at over twice it. Larger barriers are unchecked, and the gaps weren't scored.", "properties": {"barrier for electrons": {"bar": "missed, with only four measured junctions against the six needed, which were 0.18 eV off on barriers that average 0.33", "least_change_taken_as_resolved": "0.35 eV"}, "barrier for holes": {"bar": "missed, with an error in a change of 0.25 eV, or 0.09 without one junction with scandium, where predicting no change has 0.17 and the bar is half of that", "least_change_taken_as_resolved": "0.35 eV"}}, "failed": {"barrier for holes, counting one junction with scandium, which was then left out of the family": "an error in a change of 0.25 eV, against a bar of 0.09 and 0.17 for predicting no change"}}, "limits": "The atoms are at rest and the interfaces abrupt. Each layer is taken as coherent and uniform, whether or not it could be grown so. This method's gaps are mostly too small, by up to about 0.3 eV in cubic III–V compounds, 0.5 in cubic II–VI ones and 0.9 in ZnO, so it can close a narrow gap that is really open. On this polar face the layers' polarisation gives them fields. The barriers are the steps at the interfaces, without those. An alloy's small cell can split its top valence bands without any strain, which lifts its valence edge. The small cell also mixes the valleys, so the conduction edge can lie 0.3 eV above the cell's lowest level, and is then uncertain by about 0.1. The line-up is the mean over two cuts of the alloy's cell, of which the first is shown.", "definition": "A barrier is the step in energy that a carrier meets in passing from the first layer into the second, as the mean of the superlattice's two interfaces. For electrons it is the second layer's conduction edge less the first's, and for holes the first layer's valence edge less the second's.", "barriers_eV": {"HSE06": {"electrons": -0.566, "holes": -0.426}, "HSE06 with spin–orbit coupling": {"electrons": -0.566, "holes": -0.428}}, "alignment_as_calculated": "of type I, with both carriers in the second layer", "fields_along_0001_in_the_superlattices_layers_MV_per_cm": [3.6, -2.7], "first_layer": {"material": "In0.125Al0.8125Ga0.0625N", "cell": "one special quasirandom structure of 32 atoms", "unstrained_a_by_Vegards_law_A": 3.162, "mean_strain_in_plane_percent": 0.63, "strain_along_growth_axis_percent": -0.24, "mean_tensile_stress_in_plane_GPa": 2.8, "mean_bond_lengths_A": {"Al–N": 1.908, "Ga–N": 1.962, "In–N": 2.099}, "band_gap_eV": {"HSE06": 4.216, "HSE06 with spin–orbit coupling": 4.217}, "HSE06_valleys_above_conduction_edge_eV": {"Γ": [0.0], "U": [1.54, 1.54, 1.55], "K": [1.93], "M": [2.3, 2.27, 2.32]}, "r2SCAN_splitting_of_top_two_valence_bands_by_strain_and_the_cells_low_symmetry_eV": 0.149, "structure_before_relaxing": {"cell_A": [[6.364, 0.0, 0.0], [-3.182, 5.511, 0.0], [0.0, 0.0, 10.114]], "symbols": ["Al", "N", "In", "N", "Al", "N", "Al", "N", "In", "N", "Al", "N", "Al", "N", "Al", "N", "Al", "N", "Al", "N", "Ga", "N", "Al", "N", "Al", "N", "Al", "N", "Al", "N", "Al", "N"], "positions_A": [[0.0, 1.837, 1.264], [0.0, 1.837, 3.161], [1.591, 0.919, 3.793], [1.591, 0.919, 0.632], [0.0, 1.837, 6.321], [0.0, 1.837, 8.217], [1.591, 0.919, 8.849], [1.591, 0.919, 5.689], [-1.591, 4.593, 1.264], [-1.591, 4.593, 3.161], [0.0, 3.674, 3.793], [0.0, 3.674, 0.632], [-1.591, 4.593, 6.321], [-1.591, 4.593, 8.217], [0.0, 3.674, 8.849], [0.0, 3.674, 5.689], [3.182, 1.837, 1.264], [3.182, 1.837, 3.161], [4.773, 0.919, 3.793], [4.773, 0.919, 0.632], [3.182, 1.837, 6.321], [3.182, 1.837, 8.217], [4.773, 0.919, 8.849], [4.773, 0.919, 5.689], [1.591, 4.593, 1.264], [1.591, 4.593, 3.161], [3.182, 3.674, 3.793], [3.182, 3.674, 0.632], [1.591, 4.593, 6.321], [1.591, 4.593, 8.217], [3.182, 3.674, 8.849], [3.182, 3.674, 5.689]]}, "structure_after_relaxing": {"cell_A": [[6.364, 0.0, 0.0], [-3.182, 5.511, 0.0], [0.0, 0.0, 10.128]], "symbols": ["Al", "N", "In", "N", "Al", "N", "Al", "N", "In", "N", "Al", "N", "Al", "N", "Al", "N", "Al", "N", "Al", "N", "Ga", "N", "Al", "N", "Al", "N", "Al", "N", "Al", "N", "Al", "N"], "positions_A": [[-0.007, 1.858, 1.191], [-0.124, 1.927, 3.091], [1.59, 0.963, 3.824], [1.588, 1.065, 0.584], [-0.024, 1.835, 6.369], [-0.029, 1.834, 8.257], [1.582, 0.934, 8.806], [1.556, 0.895, 5.946], [-1.587, 4.577, 1.22], [-1.587, 4.454, 3.335], [0.008, 3.66, 3.824], [0.14, 3.612, 0.552], [-1.592, 4.562, 6.361], [-1.594, 4.574, 8.282], [0.024, 3.667, 8.806], [0.01, 3.655, 5.749], [3.188, 1.857, 1.19], [3.308, 1.923, 3.096], [4.778, 0.936, 3.74], [4.775, 0.905, 0.637], [3.213, 1.834, 6.368], [3.202, 1.833, 8.311], [4.775, 0.904, 8.856], [4.814, 0.898, 5.669], [1.589, 4.58, 1.236], [1.589, 4.589, 3.182], [3.176, 3.664, 3.813], [3.043, 3.616, 0.564], [1.592, 4.596, 6.306], [1.59, 4.606, 8.206], [3.154, 3.672, 8.818], [3.173, 3.697, 5.727]]}}, "second_layer": {"material": "GaN", "cell": "four atoms", "unstrained_a_by_Vegards_law_A": 3.182, "mean_strain_in_plane_percent": 0.0, "strain_along_growth_axis_percent": -0.0, "mean_tensile_stress_in_plane_GPa": 0.0, "mean_bond_lengths_A": {"Ga–N": 1.947}, "band_gap_eV": {"HSE06": 3.224, "HSE06 with spin–orbit coupling": 3.223}, "HSE06_valleys_above_conduction_edge_eV": {"Γ": [-0.0], "U": [2.18, 2.18, 2.18], "K": [3.11], "M": [3.15, 3.15, 3.15]}, "r2SCAN_splitting_of_top_two_valence_bands_eV": 0.004, "structure_before_relaxing": {"cell_A": [[3.182, 0.0, 0.0], [-1.591, 2.756, 0.0], [0.0, 0.0, 5.181]], "symbols": ["Ga", "N", "Ga", "N"], "positions_A": [[0.0, 1.837, 1.295], [0.0, 1.837, 3.238], [1.591, 0.919, 3.886], [1.591, 0.919, 0.648]]}, "structure_after_relaxing": {"cell_A": [[3.182, 0.0, 0.0], [-1.591, 2.756, 0.0], [0.0, 0.0, 5.181]], "symbols": ["Ga", "N", "Ga", "N"], "positions_A": [[0.0, 1.837, 1.291], [0.0, 1.837, 3.243], [1.591, 0.919, 3.881], [1.591, 0.919, 0.652]]}}, "superlattice_before_relaxing": {"cell_A": [[6.364, 0.0, 0.0], [-3.182, 5.511, 0.0], [0.0, 0.0, 30.734]], "symbols": ["Al", "N", "In", "N", "Al", "N", "Al", "N", "In", "N", "Al", "N", "Al", "N", "Al", "N", "Al", "N", "Al", "N", "Ga", "N", "Al", "N", "Al", "N", "Al", "N", "Al", "N", "Al", "N", "Al", "N", "In", "N", "In", "N", "Al", "N", "Al", "N", "Al", "N", "Al", "N", "Al", "N", "Ga", "N", "Ga", "N", "Ga", "N", "Ga", "N", "Ga", "N", "Ga", "N", "Ga", "N", "Ga", "N", "Ga", "N", "Ga", "N", "Ga", "N", "Ga", "N", "Ga", "N", "Ga", "N", "Ga", "N", "Ga", "N", "Ga", "N", "Ga", "N", "Ga", "N", "Ga", "N", "Ga", "N", "Ga", "N", "Ga", "N", "Ga", "N"], "positions_A": [[-0.007, 1.858, 1.191], [-0.124, 1.927, 3.091], [1.59, 0.963, 3.824], [1.588, 1.065, 0.584], [-0.024, 1.835, 6.369], [-0.029, 1.834, 8.257], [1.582, 0.934, 8.806], [1.556, 0.895, 5.946], [-1.587, 4.577, 1.22], [-1.587, 4.454, 3.335], [0.008, 3.66, 3.824], [0.14, 3.612, 0.552], [-1.592, 4.562, 6.361], [-1.594, 4.574, 8.282], [0.024, 3.667, 8.806], [0.01, 3.655, 5.749], [3.188, 1.857, 1.19], [3.308, 1.923, 3.096], [4.778, 0.936, 3.74], [4.775, 0.905, 0.637], [3.213, 1.834, 6.368], [3.202, 1.833, 8.311], [4.775, 0.904, 8.856], [4.814, 0.898, 5.669], [1.589, 4.58, 1.236], [1.589, 4.589, 3.182], [3.176, 3.664, 3.813], [3.043, 3.616, 0.564], [1.592, 4.596, 6.306], [1.59, 4.606, 8.206], [3.154, 3.672, 8.818], [3.173, 3.697, 5.727], [-0.007, 1.858, 11.319], [-0.124, 1.927, 13.218], [1.59, 0.963, 13.952], [1.588, 1.065, 10.712], [-1.587, 4.577, 11.348], [-1.587, 4.454, 13.462], [0.008, 3.66, 13.952], [0.14, 3.612, 10.68], [3.188, 1.857, 11.317], [3.308, 1.923, 13.224], [4.778, 0.936, 13.867], [4.775, 0.905, 10.765], [1.589, 4.58, 11.364], [1.589, 4.589, 13.31], [3.176, 3.664, 13.94], [3.043, 3.616, 10.691], [0.0, 1.837, 16.482], [-0.0, 1.837, 18.434], [1.591, 0.919, 19.073], [1.591, 0.919, 15.844], [0.0, 1.837, 21.663], [-0.0, 1.837, 23.615], [1.591, 0.919, 24.254], [1.591, 0.919, 21.025], [0.0, 1.837, 26.844], [-0.0, 1.837, 28.796], [1.591, 0.919, 29.434], [1.591, 0.919, 26.206], [-1.591, 4.593, 16.482], [-1.591, 4.593, 18.434], [-0.0, 3.674, 19.073], [0.0, 3.674, 15.844], [-1.591, 4.593, 21.663], [-1.591, 4.593, 23.615], [-0.0, 3.674, 24.254], [0.0, 3.674, 21.025], [-1.591, 4.593, 26.844], [-1.591, 4.593, 28.796], [-0.0, 3.674, 29.434], [0.0, 3.674, 26.206], [3.182, 1.837, 16.482], [3.182, 1.837, 18.434], [4.773, 0.919, 19.073], [4.773, 0.919, 15.844], [3.182, 1.837, 21.663], [3.182, 1.837, 23.615], [4.773, 0.919, 24.254], [4.773, 0.919, 21.025], [3.182, 1.837, 26.844], [3.182, 1.837, 28.796], [4.773, 0.919, 29.434], [4.773, 0.919, 26.206], [1.591, 4.593, 16.482], [1.591, 4.593, 18.434], [3.182, 3.674, 19.073], [3.182, 3.674, 15.844], [1.591, 4.593, 21.663], [1.591, 4.593, 23.615], [3.182, 3.674, 24.254], [3.182, 3.674, 21.025], [1.591, 4.593, 26.844], [1.591, 4.593, 28.796], [3.182, 3.674, 29.434], [3.182, 3.674, 26.206]]}, "superlattice_after_relaxing": {"cell_A": [[6.364, 0.0, 0.0], [-3.182, 5.511, 0.0], [0.0, 0.0, 30.734]], "symbols": ["Al", "N", "In", "N", "Al", "N", "Al", "N", "In", "N", "Al", "N", "Al", "N", "Al", "N", "Al", "N", "Al", "N", "Ga", "N", "Al", "N", "Al", "N", "Al", "N", "Al", "N", "Al", "N", "Al", "N", "In", "N", "In", "N", "Al", "N", "Al", "N", "Al", "N", "Al", "N", "Al", "N", "Ga", "N", "Ga", "N", "Ga", "N", "Ga", "N", "Ga", "N", "Ga", "N", "Ga", "N", "Ga", "N", "Ga", "N", "Ga", "N", "Ga", "N", "Ga", "N", "Ga", "N", "Ga", "N", "Ga", "N", "Ga", "N", "Ga", "N", "Ga", "N", "Ga", "N", "Ga", "N", "Ga", "N", "Ga", "N", "Ga", "N", "Ga", "N"], "positions_A": [[-0.006, 1.867, 1.225], [-0.123, 1.931, 3.11], [1.593, 0.967, 3.84], [1.596, 1.079, 0.639], [-0.023, 1.838, 6.374], [-0.031, 1.836, 8.251], [1.579, 0.935, 8.802], [1.556, 0.897, 5.951], [-1.585, 4.583, 1.243], [-1.585, 4.459, 3.35], [0.01, 3.666, 3.839], [0.142, 3.616, 0.59], [-1.591, 4.564, 6.367], [-1.595, 4.575, 8.276], [0.022, 3.667, 8.805], [0.011, 3.658, 5.752], [3.197, 1.866, 1.229], [3.313, 1.929, 3.119], [4.781, 0.94, 3.763], [4.777, 0.918, 0.67], [3.214, 1.836, 6.376], [3.2, 1.835, 8.307], [4.774, 0.906, 8.853], [4.815, 0.9, 5.678], [1.594, 4.589, 1.256], [1.593, 4.595, 3.193], [3.179, 3.671, 3.832], [3.049, 3.616, 0.594], [1.592, 4.598, 6.314], [1.588, 4.607, 8.202], [3.152, 3.673, 8.815], [3.173, 3.7, 5.733], [-0.01, 1.856, 11.307], [-0.128, 1.919, 13.198], [1.588, 0.961, 13.937], [1.584, 1.065, 10.695], [-1.592, 4.578, 11.335], [-1.594, 4.452, 13.439], [0.005, 3.657, 13.916], [0.136, 3.611, 10.67], [3.184, 1.856, 11.302], [3.303, 1.918, 13.194], [4.769, 0.934, 13.848], [4.772, 0.904, 10.749], [1.587, 4.581, 11.351], [1.587, 4.589, 13.285], [3.17, 3.656, 13.913], [3.04, 3.615, 10.677], [-0.029, 1.832, 16.52], [-0.017, 1.832, 18.466], [1.59, 0.904, 19.052], [1.589, 0.909, 16.042], [0.005, 1.833, 21.655], [0.004, 1.839, 23.611], [1.592, 0.919, 24.245], [1.591, 0.912, 21.016], [-0.002, 1.84, 26.821], [-0.004, 1.839, 28.771], [1.595, 0.953, 29.415], [1.593, 0.923, 26.201], [-1.594, 4.546, 16.488], [-1.593, 4.566, 18.447], [0.001, 3.669, 19.082], [0.012, 3.648, 15.817], [-1.591, 4.591, 21.656], [-1.59, 4.595, 23.612], [-0.002, 3.675, 24.245], [0.002, 3.672, 21.034], [-1.589, 4.602, 26.842], [-1.588, 4.606, 28.814], [0.028, 3.676, 29.39], [-0.003, 3.681, 26.201], [3.206, 1.832, 16.52], [3.196, 1.833, 18.466], [4.772, 0.904, 19.095], [4.77, 0.912, 15.776], [3.177, 1.833, 21.656], [3.18, 1.839, 23.611], [4.774, 0.922, 24.232], [4.773, 0.911, 21.044], [3.188, 1.84, 26.821], [3.193, 1.84, 28.771], [4.776, 0.922, 29.426], [4.775, 0.928, 26.182], [1.589, 4.587, 16.463], [1.59, 4.588, 18.429], [3.178, 3.669, 19.082], [3.165, 3.648, 15.816], [1.591, 4.587, 21.67], [1.592, 4.591, 23.621], [3.186, 3.676, 24.245], [3.179, 3.672, 21.034], [1.593, 4.606, 26.809], [1.595, 4.614, 28.752], [3.16, 3.676, 29.392], [3.188, 3.681, 26.201]]}, "run_times": ["r²SCAN+rVV10 relaxation of a strained layer in VASP, 2 runs (4 to 32 atoms): 84 to 971 s each on 16 vCPUs (AMD EPYC, Intel Xeon).", "r²SCAN and HSE06 levels of a strained layer in VASP, 2 runs (4 to 32 atoms): 319 to 839 s each on 16 vCPUs (AMD EPYC).", "r²SCAN levels of a strained layer, without and with spin–orbit coupling, in VASP, 2 runs (4 to 32 atoms): 88 to 384 s each on 16 vCPUs (AMD EPYC).", "r²SCAN relaxation of the superlattice in VASP, 2 runs (96 atoms): 1,879 to 1,911 s each on 60 vCPUs (Intel Xeon)."]}